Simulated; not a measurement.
{"formula": "TaNiPt6", "space_group": "Fmmm", "property": "orbital make-up of the electronic states", "method": {"name": "r²SCAN, with Löwdin's projections of the states", "program": "our DFT code", "known_error": "In our tests on 61 crystals, our DFT code and VASP agreed within 0.05 eV on a centre and 1 point on a share nine times in ten, but another choice of orbitals often changes a share by 10 to 60% of itself, and typically moves a centre by 0.1 eV, or by 0.3 for an early metal's d and 0.7 for a metal's p."}, "notes": ["Our DFT code projects the states on free atoms' orbitals, made orthogonal by Löwdin's method, and our own script averages over energy, so counts and shares are approximate.", "A shell's centre is the mean energy of the middle 80% of its filled states, over all its element's atoms, and its marks are the means around their 10% and 90% points. Its count includes its share of the bonds, so a formally empty shell has one too.", "Energies are from the Fermi level, and states are counted down to −12 eV, or −17 for Ta 5d. A shell may have gaps between its marks, so its centre is a mean and needn't be a level. Weight in a distant band can pull a mark far out, and the centre too.", "Densities of states are of both spins, and are converged to about 5%, except beside narrow peaks and in dips. Those at the Fermi level are averaged over about 0.1 eV, so beside a steep edge they take in its tail.", "The rest of the states lies in shells that aren't named, such as most elements' outer s, or in no orbital, as between the atoms. Most metals' empty p shells aren't projected on, so their neighbours' counts and shares take in part of that weight.", "These states are calculated without spin–orbit coupling, which would split Pt 5d and Ta 5d.", "The remaining notes are on the crystal's structure and ground state.", "r²SCAN can give a metal moments that are too large, or that the real one lacks, and can choose the wrong order."], "values": {"filled_shells": {"Ta 5d": {"electrons_per_atom": 3.8, "centre_eV": -3.75, "lower_mark_eV": -6.5, "upper_mark_eV": -0.9}, "Ni 3d": {"electrons_per_atom": 8.8, "centre_eV": -1.87, "lower_mark_eV": -3.9, "upper_mark_eV": -0.5}, "Pt 5d": {"electrons_per_atom": 8.9, "centre_eV": -3.62, "lower_mark_eV": -6.2, "upper_mark_eV": -0.9}}, "states_at_the_fermi_level_per_eV_per_atom": 0.68, "mean_states_per_eV_per_atom_in_ranges_from_the_fermi_level": {"−1.5 to 0 eV": 1.18, "−0.3 to 0 eV": 0.87, "0 to 0.3 eV": 0.64, "0 to 1.5 eV": 0.52}, "shares_at_the_fermi_level_percent": {"Pt 5d": 61, "Ni 3d": 23, "Ta 5d": 6, "the rest": 10}, "states_at_the_fermi_level_per_eV_per_atom_of_its_element": {"Ta 5d": 0.3, "Ni 3d": 1.25, "Pt 5d": 0.56}}, "structure": {"cell": {"a": 5.525, "b": 7.78, "c": 11.148}, "sites": [["Ta", "4a", 0, 0, 0], ["Ni", "4b", 0, 0, 0.5], ["Pt", "8i", 0, 0, 0.2498], ["Pt", "16j", 0.25, 0.25, 0.1213]], "relaxed_in": "r²SCAN", "starting_structure": "a calculated one from the Alexandria database"}, "ground_state": {"method": "r²SCAN", "program": "our DFT code", "energy_above_hull_meV_per_atom": 65, "magnetic_order": "antiferromagnetic"}, "notes_on_the_results": {"notes": ["Within 1.5 eV of the Fermi level the density of states, per eV and atom and averaged over about 0.1 eV, is highest (1.38) at −0.80 eV. Within 1.5 eV of the Fermi level it is lowest (0.39) at +0.75 eV."]}, "run_times": {"this_property": ["Our DFT code, r²SCAN single point with density of states (32 atoms, 6×6×6 k-mesh, 11×11×11 k-mesh for the density of states, spin-polarised): 8.4 min on 16 vCPUs (Intel Xeon)."]}}